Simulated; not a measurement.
{"formula": "C3H10Br3NSn", "space_group": "P2_1", "property": "Bader charges", "method": {"name": "r²SCAN+rVV10, with Bader's analysis of the density", "program": "our DFT code", "known_error": "In our tests on over 100 crystals, our DFT code's and VASP's mean charges of an element differed by 0.01 e in the median, and by about 0.3 e at most, in perchlorates, where our DFT code's match a calculation with all the electrons."}, "notes": ["Sites are numbered by element in the order of the structure's list, and are given only where an element's atoms differ by 0.05 e or more.", "A Bader charge is not an oxidation state: in a salt it's usually smaller, and in an alloy it also counts how the atoms share the space.", "Our own script averages the atoms' charges, and gives any maximum of the density on a bond between two like atoms of a non-metal or metalloid to those atoms.", "The values leave out spin–orbit coupling.", "The remaining notes are on the crystal's structure and ground state.", "In a crystal of molecules, the gap in r²SCAN+rVV10 was typically 35 to 45% narrower than by G₀W₀ in our tests.", "With spin–orbit coupling a gap in r²SCAN+rVV10 is usually too narrow, so it needn't be nearer the real one than the gap without."], "structure": {"cell": {"a": 6.172, "b": 12.323, "c": 6.41, "beta": 95.9}, "sites": [["N", "2a", 0.0297, -0.0023, 0.0862], ["H", "2a", 0.0816, 0.5521, 0.6328], ["H", "2a", 0.0814, 0.9278, 0.7958], ["H", "2a", 0.0645, 0.1505, 0.9484], ["H", "2a", 0.1682, 0.5008, 0.2003], ["H", "2a", 0.1289, 0.9425, 0.17], ["H", "2a", 0.1384, 0.3707, 0.0792], ["H", "2a", 0.2516, 0.4539, 0.7749], ["H", "2a", 0.2455, 0.5907, 0.8674], ["H", "2a", 0.2187, 0.1316, 0.1981], ["H", "2a", 0.3029, 0.0681, 0.9683], ["Sn", "2a", 0.4278, 0.774, 0.4926], ["C", "2a", 0.0546, 0.4451, 0.1147], ["C", "2a", 0.1512, 0.5255, 0.787], ["C", "2a", 0.1646, 0.0944, 0.0479], ["Br", "2a", -0.0114, 0.7652, 0.4464], ["Br", "2a", 0.423, 0.7893, 0.0731], ["Br", "2a", 0.419, 0.9906, 0.5386]], "relaxed_in": "r²SCAN+rVV10", "starting_structure": "a measured one from the Crystallography Open Database"}, "values": {"mean_charges_e": {"N": -1.08, "H": 0.11, "Sn": 1.12, "C": 0.24, "Br": -0.63}, "charges_of_unlike_sites_e": {"H1": 0.08, "H2": 0.09, "H3": 0.08, "H4": 0.07, "H5": 0.45, "H6": 0.07, "H7": 0.08, "H8": 0.07, "H9": 0.07, "H10": 0.08}, "mean_basin_volumes_Å3": {"N": 8.6, "H": 6.0, "Sn": 27.7, "C": 9.5, "Br": 39.1}}, "ground_state": {"method": "r²SCAN+rVV10", "program": "our DFT code", "energy_above_hull_meV_per_atom": 67, "magnetic_order": "none"}, "notes_on_the_results": {"notes": ["The remaining notes are on the crystal's structure and ground state.", "Its volume ends 7% smaller than in the measured structure from which it began. The calculation leaves out thermal and zero-point expansion."]}, "run_times": {"this_property": ["Our DFT code, r²SCAN+rVV10 single point with Bader charges (36 atoms, 84 k-points): 29 s on 16 vCPUs (Intel Xeon)."]}}